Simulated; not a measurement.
{"step": "cyclo[CCCHCHCH]* → CCHCHCHC*", "face": "IrAl(110)", "about": "Part of a network of reactions for the thermal atomic layer deposition of IrAl on itself. The slab was cut from the crystal at rev-vdW-DF2's lattice (a = 3.006 Å), and is 6.5 Å thick, with its lowest 50% of atoms held and Al and Ir outermost. In rev-vdW-DF2 it had the lowest surface energy, by only 1 to 3%, of 8 endings of 5 low-index faces that aren't polar, each in its smallest cell, at chemical potentials midway between those of the film's equilibria with its two neighbouring solids. In rev-vdW-DF2's tests of this slab with Cl, CO and an adatom, a finer k-mesh than the energies' moved an energy of adsorption by up to 0.04 eV (2.2%), a wider cell (where the site was the same) by 0.02 eV (1.0%), and more held layers by 0.08 eV (4.1%), where the percentages are of those energies' mean size.", "method": "Plane-wave PAW DFT in our DFT code. rev-vdW-DF2 made the structures and vibrations, from starts that learned potentials proposed, and r²SCAN+rVV10, optB88-vdW and RPBE are single points on those structures. optB88-vdW is close kin to rev-vdW-DF2, so their agreement shows little, and RPBE has no dispersion, so it binds large fragments too weakly. A star marks what is adsorbed. Each fragment is alone in its cell on a clean face, where a film that grows is crowded and rough. Energies are electronic, with no zero-point energy unless they say so. The slab is Al32Ir32, with its lowest 32 atoms held, in a cell of 1.02 nm² by 25 Å, with a dipole correction. Its k-mesh is 2×2 shifted for structures and 3×3 for energies, which are extrapolated from a Gaussian smearing of 0.2 eV. Each energy had a search for lower electronic states. rev-vdW-DF2's also tested for a magnet, and the other methods have spin only where it found one. Wavenumbers are with the slab held still, so by the reduced mass the stretch of a bond to one of its atoms is too low, by up to about half where that atom is much the lighter. Reactants and products are each at their lowest found, and apart, from runs that aren't among those timed here. Atoms count as bonded within 1.22 times the sum of their covalent radii plus 0.1 Å, and hollows of different stacking aren't told apart.", "search": "The learned potential PET-MAD began 18 scans and 40 guesses with the bonds half made, and refined the lowest, which it also tried at 24 other places. Another learned potential climbed from 32 copies of the lowest tops. DFT tried 2 of the lowest paths, and a lower one may exist. Moves between sites and conformers are taken to be faster than the step. One calculator jumped between all these structures, which is the likely cause of any warning on its trajectory's energy.", "known_errors": ["Against 15 barriers of small molecules on Ru, Rh, Ir and NiAl, derived from measurements (three are those of functionals that match molecular beams, one of them RPBE), the mean absolute error was 0.41 eV (46% of the mean size) in rev-vdW-DF2, 0.50 (55%) in r²SCAN+rVV10, 0.35 (39%) in optB88-vdW and 0.16 (18%) in RPBE. On average rev-vdW-DF2 put the 7 from the gas 0.56 eV (77%) too low, the 5 splittings on the surface 0.29 eV (31%) too low and the 3 recombinations 0.28 eV (22%) too high. In rev-vdW-DF2, 29 differences between them of over 0.2 eV (0.87 on average) were 58% off, and 86% had the right sign. So rev-vdW-DF2 missed our pass mark (0.2 eV and 25%, with differences under 50% off and 85% right in sign). RPBE met it. Trends between faces are barely tested. No measured case had a halogen, a precursor or a large ligand, or was on Mo or a silicide.", "A random 162 steps were searched again on PET-MAD alone, about three times as hard and from another seed. In rev-vdW-DF2 its top was over 0.1 eV lower (about 14% of a typical barrier) in 24, and that much higher in 11. Only 10 of the lower ones were converged saddles that lead to the products, and those were at most 0.5 eV lower.", "As a test of the program alone, VASP made r²SCAN+rVV10 single points on the same structures for 1099 steps of smaller fragments without spin. Its barriers differed from our DFT code's by a mean 0.004 eV (0.6% of their mean size), and by at most 0.03."], "outcome": "The top is a saddle that was converged on DFT's forces, with a negative curvature along its mode. DFT relaxations from its two sides gave the structures before and after it. Those could stop at 0.05 eV/Å, so either may be a shelf and no true minimum.", "top_above_the_reactants_eV": {"rev-vdW-DF2": 0.81, "r²SCAN+rVV10": 0.86, "optB88-vdW": 0.81, "RPBE": 0.87, "range": "0.06 eV, 7% of their mean size (0.05 eV without RPBE)"}, "reaction_energy_eV": {"rev-vdW-DF2": -0.34, "r²SCAN+rVV10": -0.4, "optB88-vdW": -0.27, "RPBE": -0.35, "range": "0.13 eV, 38% of their mean size (0.13 eV without RPBE)", "signs": "agree"}, "rates": {"about": "By transition-state theory, at kT/h over the highest in free energy of the top and the two sides, with no tunnelling, diffusion or count of equivalent paths. Where two fragments meet, a constant is per site, and is to be multiplied by both coverages. The adsorbate's atoms vibrate harmonically on a rigid slab, with imaginary modes and those under 50 cm⁻¹ raised to that, which understates the entropy of what is loosely bound.", "°C": [200, 300, 400], "forward": {"rev-vdW-DF2_zero_point_change_to_the_top_eV": -0.06, "rev-vdW-DF2_prefactor_over_the_top_at_300_°C_per_s": "6.0e+12", "log10_rate_constant_per_s": {"rev-vdW-DF2": [4.7, 6.2, 7.2], "r²SCAN+rVV10": [4.3, 5.8, 6.9], "optB88-vdW": [4.8, 6.2, 7.2], "RPBE": [4.1, 5.7, 6.8], "range": [0.7, 0.5, 0.4], "range_without_RPBE": [0.5, 0.4, 0.3]}}, "backward": {"rev-vdW-DF2_zero_point_change_to_the_top_eV": -0.05, "rev-vdW-DF2_prefactor_over_the_top_at_300_°C_per_s": "8.8e+12", "log10_rate_constant_per_s": {"rev-vdW-DF2": [1.1, 3.2, 4.7], "r²SCAN+rVV10": [0.0, 2.3, 3.9], "optB88-vdW": [2.0, 3.9, 5.3], "RPBE": [0.4, 2.6, 4.2], "range": [2.0, 1.6, 1.4], "range_without_RPBE": [2.0, 1.6, 1.4]}}}, "in_rev-vdW-DF2": {"apart": {"cyclo[CCCHCHCH]*": "C to 2 Al and 1 Ir (×2)", "CCHCHCHC*": "C to 1 Al and 2 Ir (×2)"}, "along_the_path": {"before": {"eV_against_the_top_on_the_structures_mesh": -0.9, "parting_C1–C2_Å": 1.53, "bonded": "C to 2 Al and 1 Ir (×2)"}, "top": {"eV_against_the_top_on_the_structures_mesh": 0.0, "parting_C1–C2_Å": 2.25, "bonded": "C to 2 Al and 1 Ir; C to 1 Al and 2 Ir"}, "after": {"eV_against_the_top_on_the_structures_mesh": -0.04, "parting_C1–C2_Å": 2.68, "bonded": "C to 2 Al and 1 Ir; C to 1 Al and 2 Ir"}}, "at_the_top": {"bonds_to_the_slab_Å": {"C1–Ir(s)": [2.08], "C1–Al(s)": [2.1, 2.24], "C2–Al(s)": [2.02], "C2–Ir(s)": [2.08, 2.24]}, "own_bonds_Å": {"C2–C3": 1.41, "C3–H4": 1.09, "C3–C5": 1.38, "C5–H6": 1.09, "C1–C7": 1.38, "C5–C7": 1.41, "C7–H8": 1.09}, "bader_charge_e": -1.38, "bader_charges_e": {"C1": -0.84, "C2": -0.69, "C3": 0.01, "H4": 0.05, "C5": -0.0, "H6": 0.04, "C7": 0.0, "H8": 0.06}, "work_function_eV": {"clean": 5.22, "with_it": 4.61}, "d_band_centre_of_the_bonded_atoms_when_clean_eV": -1.69, "largest_move_of_a_slab_atom_Å": 0.27, "wavenumbers_cm-1": "152i 93 159 196 297 313 359 413 539 627 711 799 822 900 1039 1095 1145 1208 1347 1407 1483 3047 3068 3111", "structure_Å": "C1 0.00 0.00 1.27; C2 2.23 -0.28 1.17; C3 2.32 -0.51 2.56; H4 3.30 -0.70 3.00; C5 1.17 -0.52 3.32; H6 1.18 -0.76 4.38; C7 -0.04 -0.31 2.61; H8 -1.01 -0.42 3.11; Al(s) 1.26 0.92 -0.13; Al(s) -0.35 -1.81 0.00; Ir(s) -1.29 0.70 -0.19; Ir(s) 2.31 -1.84 -0.21; Ir(s) 3.85 0.55 -0.14"}}, "run_times": ["a search for a fragment's poses with the learned potential PET-MAD (72 atoms): 472 s on 16 vCPUs (AMD EPYC).", "a search for a step's saddles with the learned potential PET-MAD (72 atoms): 550 s on 16 vCPUs (AMD EPYC).", "rev-vdW-DF2 search for a saddle and its ends in our DFT code, with the learned potential PET-MAD choosing the steps, 2 runs (72 atoms): 218 to 836 s each on 16 vCPUs (AMD EPYC).", "rev-vdW-DF2 relaxation of a slab in our DFT code (64 atoms): 18 s on 16 vCPUs (AMD EPYC).", "rev-vdW-DF2 single point on a slab in our DFT code, with a search for lower electronic states, 3 runs (64 to 72 atoms): 13 to 179 s each on 16 vCPUs (AMD EPYC).", "r²SCAN+rVV10 single point on a slab in our DFT code, with a search for lower electronic states, 2 runs (64 to 72 atoms): 79 to 373 s each on 16 vCPUs (AMD EPYC, Intel Xeon).", "optB88-vdW single point on a slab in our DFT code, with a search for lower electronic states, 2 runs (64 to 72 atoms): 30 to 83 s each on 16 vCPUs (AMD EPYC, Intel Xeon).", "RPBE single point on a slab in our DFT code, with a search for lower electronic states, 2 runs (64 to 72 atoms): 19 to 28 s each on 16 vCPUs (AMD EPYC).", "searches for saddles and their ends with a learned potential, and not DFT (72 atoms): 6 s on one shared H100.", "rev-vdW-DF2 force constants of an adsorbate by finite differences in our DFT code, 2 runs (72 atoms): 246 to 599 s each on 16 vCPUs (AMD EPYC, Intel Xeon)."]}